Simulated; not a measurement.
{"formula": "CaMn2Bi2", "space_group": "P-3m1", "property": "altermagnetism and spin splitting", "method": {"name": "r²SCAN+rVV10", "program": "dft", "known_error": "Its classing of a given order agreed with a second analysis for all 137 antiferromagnets in our tests, so it is as sure as the calculated order and structure."}, "notes": ["In the calculated order, spins are opposed in all of the Mn–Mn pairs at 3.19 Å and in none at 4.60 Å. The real crystal's pattern can be another.", "The values leave out spin–orbit coupling.", "The remaining notes are on the crystal's structure and ground state.", "The ground state's two gaps alone don't show whether spin–orbit coupling has inverted the bands.", "Without spin–orbit coupling, the gap in r²SCAN+rVV10 of a compound of Pb, Bi or Po can be far wider than the real one, as it is in PbTe and Bi₂Te₃.", "With spin–orbit coupling a gap in r²SCAN+rVV10 is usually too narrow, unless the bands are inverted, so it needn't be nearer the real one than the gap without.", "r²SCAN+rVV10 can choose the wrong magnetic order, or give one to a crystal that really has none."], "values": {"is_altermagnet": false, "largest_spin_moment_within_a_sphere_μB": 4.31}, "measured": ["Measured: ordered moment 3.85 μB (for Mn, at 5 K, by neutron diffraction, on a powder).", "Measured: ordered moment 3.85 μB (trigonal CaAl2Si2-type, for Mn, neutron diffraction)."], "structure": {"cell": {"a": 4.596, "c": 7.561}, "sites": [["Ca", "1a", 0, 0, 0], ["Mn", "2d", "1/3", "2/3", 0.3834], ["Bi", "2d", "1/3", "2/3", 0.7519]], "relaxed_in": "r²SCAN+rVV10", "starting_structure": "a calculated one from the Materials Project"}, "ground_state": {"method": "r²SCAN+rVV10", "program": "dft", "energy_above_hull_meV_per_atom": 8, "magnetic_order": "antiferromagnetic"}, "notes_on_the_results": {"notes": ["It isn't an altermagnet, since an inversion takes one spin's atoms to the other's, which makes the two spins' bands the same at every k-point. None of the orders that were searched is one."]}}